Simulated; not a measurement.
{"material": "amorphous SiO₂/largely crystalline HfO₂ with an oxide layer of 75% Ta and 25% Pm", "family": "dipole layers between amorphous silica and largely crystalline hafnia", "design": {"dopant": "Pm", "codopant": "Ta", "share": 75}, "added_cations_1e14_per_cm2": {"Pm": 1.81, "Ta": 5.44}, "method": "Learned potentials made this structure. NEP89 quenched the two films, and PET-MAD relaxed them, and then, with every mass set to 25 u, melted the middle of the stack at 5000 K, held it at 3200 K for 4.5 ps, cooled it to 1400 K in 9 ps and then to 100 K, and relaxed it. r²SCAN in our DFT code at 500 eV (PAW, Γ point, dipole correction) then relaxed it for up to 12 steps, towards 0.12 eV/Å. Atoms tagged 0 stayed where the potentials put them, and those tagged 2 moved as one body. The undoped stacks' and crystalline oxides' values were calculated beforehand in our DFT code, with the same PAW files. A threshold shift is the vacuum step of a blank, which is the same stack with a layer of HfO₂, less this stack's. The learned potential is poor for open 4f shells, so it melted La in place of Pm, and only the DFT relaxation tells the two apart. There Pm is trivalent, with its 4f electrons held in the core, so their levels are left out of the gap.", "check_against_measurements": "This method missed its check: for six elements, differences between mean shifts were 0.32 V off, where 0.25 was allowed and predicting no change gives 0.44. That supports a large change's direction, and not its size. The other quantities are unchecked. No measured shift was compared for Pm.", "limits": "There is no silicon channel, gate metal or fixed charge, and the layer was put at the interface by hand. The potentials have no explicit long-range electrostatics. PET-MAD's energies favour large dipoles more than r²SCAN's do, so it probably exaggerates differences between layers. The slab's free faces can set its gap. The melt's height is fixed by an assumed volume for each oxide, which the added thickness mostly repeats.", "note": "This is one small glass. Its step scatters from glass to glass by 0.6 to 1.2 V, depending on the layer, so only the mean of many is a prediction. A state's shares are as our DFT code divides it among the atoms, and another division would give other shares.", "caution": "Some of these results are doubtful; see the notes after them.", "zero_of_the_shifts": "The blank only adds HfO₂ to HfO₂, which should shift nothing, yet its vacuum step lies 0.26 ± 0.05 V from that of the stack with no layer, for an unknown cause. So the zero of these shifts is unsure by about that much, and those from the blank were mostly more negative than the measured ones. This layer's mean shift is negative from the blank and positive from the stack with no layer, so the calculation doesn't show which way it moves a threshold.", "threshold_shift_of_all_cells_V": {"mean": -0.23, "standard_error": 0.068, "cells": 128, "mean_from_the_stack_with_no_layer": 0.035}, "r2SCAN": {"vacuum_step_hafnia_less_silica_eV": -0.931, "slab_gap_eV": 3.32, "highest_filled_state_shares": {"O": 0.95, "Si": 0.0, "Hf": 0.05, "Ta": 0.0, "Pm": 0.0}, "lowest_empty_state_shares": {"O": 0.34, "Si": 0.02, "Hf": 0.01, "Ta": 0.63, "Pm": 0.0}, "threshold_shift_V": -0.562, "largest_force_left_eV_per_angstrom": 0.078, "dopants": {"Pm": {"effective_coordination_number": 6.08, "oxygen_bond_angstrom": 2.409, "share_of_its_oxygens_on_Si": 0.17, "share_of_its_oxygens_on_Hf": 0.75}, "Ta": {"effective_coordination_number": 4.87, "oxygen_bond_angstrom": 1.933, "share_of_its_oxygens_on_Si": 0.28, "share_of_its_oxygens_on_Hf": 0.56}}, "Si_O_Si_bridges": 42, "oxygens_on_one_Si": 12, "O_O_bonds": 0}, "HSE06_on_that_structure": {"vacuum_step_hafnia_less_silica_eV": -1.042, "slab_gap_eV": 4.403}, "structure_from_the_learned_potentials": {"cell_angstrom": [10.5, 10.5, 30.0], "elements": "O Si Si O O Si Si O O Si O O Si O O O O O Si O O O O O O O O O Si O O Si O O O Si Si O O O Si O O O Si O O Si O O Si Si Si O Si O O O O Si O O Si Si Si O Si Si O O O O Hf Hf O Hf Hf O O O Hf Hf O O O O O O O O O O Hf O O O Hf Hf Hf O O O O O O Hf O Hf O O O O O O O O O Hf Hf Hf O O O Hf O O O Hf O O Hf Hf Hf O O Hf O O Hf O O Hf O Hf Ta O O Pm O O Ta O Pm O O O O O Ta O O Ta Ta O O O O O O Ta", "tags": "10001011111010010011000010101010111011110000100001011100011010100010011012111211221212221212222112122111222112121122222121111112121121222211112211111111111111111111111111", "positions_angstrom": [[0.952, 8.488, 10.172], [2.773, 7.508, 6.293], [5.548, 6.995, 7.097], [3.584, 1.217, 8.038], [5.367, 5.086, 10.612], [3.217, 6.475, 8.804], [9.88, 5.53, 10.834], [2.501, 4.867, 13.693], [3.044, 0.298, 10.452], [3.783, 10.092, 11.737], [8.861, 2.309, 9.256], [2.497, 7.604, 7.893], [3.246, 4.493, 15.12], [8.548, 8.969, 6.135], [0.393, 4.509, 6.872], [9.982, 7.935, 16.326], [6.854, 7.806, 7.609], [10.115, 5.268, 9.235], [2.931, 1.639, 9.538], [3.226, 6.568, 10.387], [9.142, 8.653, 8.706], [6.147, 5.694, 6.336], [2.276, 0.732, 5.906], [8.913, 0.657, 7.673], [0.561, 4.833, 11.728], [10.33, 0.14, 5.528], [0.967, 0.824, 14.603], [8.212, 4.478, 7.579], [10.182, 1.765, 10.145], [4.796, 1.503, 5.756], [10.167, 0.153, 10.065], [2.027, 4.667, 6.826], [9.784, 7.075, 11.388], [7.746, 7.225, 14.442], [1.288, 2.13, 9.715], [0.05, 9.358, 9.126], [5.374, 3.678, 9.799], [3.933, 8.466, 11.808], [8.447, 4.819, 11.101], [9.389, 2.354, 11.533], [6.69, 4.342, 7.036], [7.545, 0.778, 5.412], [4.416, 7.71, 6.141], [2.776, 3.269, 6.416], [6.632, 9.715, 11.082], [5.593, 3.934, 8.179], [2.401, 5.958, 5.858], [9.656, 5.201, 7.687], [9.346, 6.672, 7.076], [3.557, 5.697, 16.116], [8.824, 0.057, 6.14], [1.198, 5.574, 13.06], [1.578, 10.034, 13.834], [1.946, 8.968, 15.014], [1.202, 10.078, 6.233], [2.55, 5.073, 8.314], [4.798, 6.534, 8.458], [7.467, 4.723, 15.399], [3.986, 2.821, 10.017], [6.364, 1.635, 6.169], [6.7, 2.865, 10.405], [6.475, 1.238, 7.751], [8.004, 3.281, 11.358], [3.366, 1.736, 6.523], [7.773, 1.135, 8.735], [0.888, 9.844, 7.824], [0.6, 8.049, 11.715], [8.456, 7.984, 7.401], [6.737, 3.186, 5.924], [2.453, 3.271, 15.827], [7.354, 0.079, 9.911], [1.851, 8.677, 5.64], [2.908, 0.681, 19.052], [4.582, 2.171, 24.162], [4.378, 9.764, 18.729], [8.018, 3.081, 20.474], [1.158, 3.191, 20.448], [2.831, 1.023, 24.586], [2.377, 0.285, 17.001], [9.695, 9.552, 20.877], [2.829, 10.089, 23.059], [6.334, 10.087, 23.057], [7.747, 4.545, 18.845], [4.582, 3.424, 22.58], [6.207, 8.158, 10.607], [6.334, 8.714, 24.527], [9.832, 8.714, 24.538], [8.093, 8.676, 22.576], [8.416, 10.338, 14.927], [2.83, 6.276, 24.587], [8.195, 9.892, 18.846], [4.582, 0.7, 22.771], [9.829, 4.834, 23.063], [8.081, 5.952, 22.767], [6.333, 1.022, 24.585], [3.02, 7.33, 20.371], [1.049, 9.084, 16.847], [4.581, 7.422, 24.159], [9.264, 6.363, 15.481], [1.074, 8.676, 22.576], [8.084, 3.426, 22.578], [2.423, 7.885, 17.517], [4.941, 4.721, 19.055], [6.864, 9.136, 16.501], [1.081, 0.703, 22.77], [2.828, 4.835, 23.065], [4.58, 5.949, 22.772], [9.96, 0.621, 19.292], [6.306, 2.201, 20.552], [6.333, 3.464, 24.533], [2.927, 9.844, 20.899], [8.084, 0.703, 22.767], [4.095, 2.173, 18.659], [9.706, 4.601, 20.87], [1.08, 3.425, 22.583], [2.827, 8.715, 24.527], [6.332, 6.274, 24.586], [8.084, 2.17, 24.161], [6.332, 4.836, 23.062], [4.612, 8.57, 20.334], [4.583, 8.674, 22.576], [0.042, 5.689, 14.194], [2.802, 4.48, 20.854], [9.764, 5.614, 19.102], [6.491, 4.743, 21.015], [2.735, 1.94, 20.736], [8.654, 2.163, 18.646], [8.083, 7.422, 24.158], [5.382, 9.104, 14.39], [9.827, 3.462, 24.537], [1.159, 1.848, 16.299], [1.366, 8.443, 20.524], [1.078, 7.423, 24.16], [1.064, 1.84, 18.698], [9.828, 6.27, 24.588], [9.832, 10.084, 23.061], [9.831, 1.019, 24.588], [1.079, 5.95, 22.772], [4.502, 3.113, 20.357], [9.384, 5.267, 17.122], [6.321, 7.373, 20.861], [8.303, 3.377, 17.02], [2.831, 3.465, 24.538], [1.081, 2.169, 24.165], [8.055, 0.064, 16.779], [0.441, 7.1, 19.456], [8.174, 7.102, 19.354], [4.394, 8.702, 16.588], [2.929, 0.021, 13.035], [5.205, 7.235, 18.628], [7.899, 8.747, 20.423], [5.607, 6.242, 12.96], [2.863, 5.768, 18.48], [0.904, 4.459, 18.857], [7.192, 1.682, 16.548], [6.41, 9.813, 20.876], [7.504, 9.447, 12.425], [1.605, 7.052, 12.513], [4.93, 6.91, 11.263], [5.334, 0.068, 11.568], [9.87, 1.946, 20.816], [7.181, 9.01, 14.272], [6.374, 5.929, 19.506], [9.905, 2.79, 16.193], [0.544, 9.347, 12.708], [1.057, 9.761, 19.035], [4.773, 3.97, 14.521], [10.01, 0.189, 17.128], [7.203, 3.494, 12.829], [6.322, 4.73, 13.912]]}, "structure_after_r2SCAN": {"cell_angstrom": [10.5, 10.5, 30.0], "elements": "O Si Si O O Si Si O O Si O O Si O O O O O Si O O O O O O O O O Si O O Si O O O Si Si O O O Si O O O Si O O Si O O Si Si Si O Si O O O O Si O O Si Si Si O Si Si O O O O Hf Hf O Hf Hf O O O Hf Hf O O O O O O O O O O Hf O O O Hf Hf Hf O O O O O O Hf O Hf O O O O O O O O O Hf Hf Hf O O O Hf O O O Hf O O Hf Hf Hf O O Hf O O Hf O O Hf O Hf Ta O O Pm O O Ta O Pm O O O O O Ta O O Ta Ta O O O O O O Ta", "tags": "10001011111010010011000010101010111011110000100001011100011010100010011012111211221212221212222112122111222112121122222121111112121121222211112211111111111111111111111111", "positions_angstrom": [[0.958, 8.427, 10.102], [2.773, 7.508, 6.293], [5.548, 6.995, 7.097], [3.584, 1.217, 8.038], [5.418, 5.04, 10.61], [3.217, 6.475, 8.804], [9.885, 5.491, 10.821], [2.596, 4.803, 13.501], [3.038, 0.272, 10.37], [3.814, 10.078, 11.628], [8.887, 2.301, 9.247], [2.497, 7.604, 7.893], [3.287, 4.433, 14.95], [8.548, 8.969, 6.135], [0.393, 4.509, 6.872], [10.034, 7.937, 16.062], [6.854, 7.806, 7.609], [10.115, 5.268, 9.235], [2.932, 1.645, 9.523], [3.229, 6.48, 10.384], [9.142, 8.653, 8.706], [6.147, 5.694, 6.336], [2.276, 0.732, 5.906], [8.913, 0.657, 7.673], [0.612, 4.772, 11.616], [10.33, 0.14, 5.528], [0.964, 0.766, 14.404], [8.212, 4.478, 7.579], [10.21, 1.752, 10.136], [4.796, 1.503, 5.756], [10.2, 0.143, 10.069], [2.027, 4.667, 6.826], [9.799, 7.03, 11.382], [7.764, 7.21, 14.233], [1.299, 2.135, 9.697], [0.05, 9.358, 9.126], [5.39, 3.646, 9.788], [3.918, 8.457, 11.664], [8.458, 4.775, 11.099], [9.428, 2.326, 11.516], [6.69, 4.342, 7.036], [7.545, 0.778, 5.412], [4.416, 7.71, 6.141], [2.776, 3.269, 6.416], [6.652, 9.675, 11.012], [5.593, 3.934, 8.179], [2.401, 5.958, 5.858], [9.656, 5.201, 7.687], [9.346, 6.672, 7.076], [3.587, 5.655, 15.925], [8.824, 0.057, 6.14], [1.28, 5.51, 12.92], [1.645, 10.002, 13.683], [2.069, 8.922, 14.824], [1.202, 10.078, 6.233], [2.55, 5.073, 8.314], [4.798, 6.534, 8.458], [7.412, 4.756, 15.229], [3.998, 2.806, 10.015], [6.364, 1.635, 6.169], [6.728, 2.807, 10.331], [6.475, 1.238, 7.751], [8.028, 3.22, 11.31], [3.366, 1.736, 6.523], [7.773, 1.135, 8.735], [0.888, 9.844, 7.824], [0.636, 7.989, 11.644], [8.456, 7.984, 7.401], [6.737, 3.186, 5.924], [2.459, 3.232, 15.624], [7.389, 0.041, 9.86], [1.851, 8.677, 5.64], [3.012, 0.698, 18.687], [4.657, 2.181, 23.782], [4.456, 9.767, 18.35], [8.075, 3.086, 20.112], [1.233, 3.22, 20.071], [2.906, 1.032, 24.206], [2.435, 0.268, 16.698], [9.76, 9.578, 20.526], [2.904, 10.098, 22.679], [6.409, 10.096, 22.677], [7.801, 4.536, 18.493], [4.656, 3.434, 22.201], [6.224, 8.127, 10.537], [6.408, 8.724, 24.147], [9.907, 8.723, 24.159], [8.167, 8.686, 22.196], [8.476, 10.312, 14.716], [2.904, 6.285, 24.208], [8.261, 9.875, 18.513], [4.656, 0.709, 22.392], [9.904, 4.843, 22.683], [8.156, 5.961, 22.388], [6.407, 1.032, 24.206], [3.113, 7.336, 20.022], [1.096, 9.07, 16.615], [4.656, 7.431, 23.779], [9.317, 6.378, 15.226], [1.148, 8.685, 22.196], [8.159, 3.436, 22.199], [2.45, 7.86, 17.292], [4.981, 4.741, 18.696], [6.83, 9.243, 16.256], [1.155, 0.712, 22.39], [2.903, 4.844, 22.686], [4.655, 5.958, 22.393], [10.02, 0.62, 18.976], [6.377, 2.206, 20.21], [6.408, 3.473, 24.154], [3.027, 9.859, 20.52], [8.158, 0.712, 22.387], [4.24, 2.151, 18.302], [9.782, 4.608, 20.492], [1.155, 3.434, 22.203], [2.902, 8.724, 24.147], [6.406, 6.283, 24.206], [8.158, 2.179, 23.781], [6.406, 4.845, 22.683], [4.694, 8.583, 19.955], [4.657, 8.684, 22.196], [0.126, 5.616, 14.043], [2.874, 4.509, 20.47], [9.854, 5.622, 18.745], [6.55, 4.751, 20.634], [2.81, 1.97, 20.359], [8.656, 2.098, 18.286], [8.158, 7.431, 23.779], [5.35, 8.995, 14.181], [9.902, 3.471, 24.157], [1.139, 1.836, 16.071], [1.468, 8.448, 20.17], [1.153, 7.432, 23.78], [1.116, 1.863, 18.344], [9.903, 6.28, 24.208], [9.906, 10.093, 22.681], [9.906, 1.028, 24.208], [1.154, 5.96, 22.392], [4.584, 3.132, 19.988], [9.45, 5.241, 16.802], [6.37, 7.363, 20.484], [8.307, 3.379, 16.692], [2.906, 3.474, 24.158], [1.155, 2.178, 23.785], [8.079, 0.16, 16.517], [0.465, 7.133, 19.16], [8.236, 7.09, 19.003], [4.37, 8.664, 16.315], [2.991, 0.038, 12.925], [5.262, 7.246, 18.227], [7.973, 8.737, 20.07], [5.538, 6.238, 12.916], [2.949, 5.796, 18.227], [1.019, 4.513, 18.49], [7.179, 1.742, 16.167], [6.477, 9.802, 20.504], [7.545, 9.445, 12.328], [1.664, 7.001, 12.407], [4.936, 6.894, 11.207], [5.355, 0.052, 11.453], [9.944, 1.976, 20.453], [7.164, 8.979, 14.163], [6.435, 5.938, 19.13], [9.897, 2.781, 15.859], [0.603, 9.302, 12.594], [1.125, 9.788, 18.718], [4.793, 3.855, 14.388], [10.062, 0.205, 16.845], [7.204, 3.381, 12.755], [6.29, 4.673, 13.75]]}, "notes_on_the_results": {"known_limit": "Where our DFT code holds a lanthanide's 4f shell in the core, it uses pslibrary's PAW files with an added f projector. That projector was set by agreement with VASP, so a repeat in VASP isn't wholly independent. "}, "run_times": ["melt and quench of 2 cells with the learned potential PET-MAD, 64 runs (170 atoms): 2,063 to 6,745 s each on 4 vCPUs (AMD EPYC, Intel Xeon).", "r²SCAN relaxation in our DFT code, 128 runs (170 atoms): 132 to 729 s each on 16 vCPUs (AMD EPYC, Intel Xeon).", "HSE06 single point in our DFT code, 4 runs (170 atoms): 686 to 1,830 s each on 16 vCPUs (AMD EPYC, Intel Xeon)."]}